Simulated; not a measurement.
{"formula": "Ti4O7", "space_group": "P1", "property": "the band gap in LAK, TASK, mTASK or HLE17, semilocal stand-ins for a hybrid", "method": {"name": "a meta-GGA made for gaps, starting from the crystal as relaxed in r²SCAN+U (U = 1.4 eV on Ti)", "program": "VASP 6.6.1", "settings": {"functional": "LAK"}, "run_in": "LAK", "in_general": "Each meta-GGA is self-consistent on the ground state's structure and magnetic order, without spin–orbit coupling. In our tests against measured gaps, mean errors for s–p semiconductors and wide-gap insulators were: TASK +0.1 and −0.5 eV, mTASK +0.4 and +0.5, LAK −0.2 and −2.4, HLE17 −0.3 and −1.7, and r²SCAN −0.6 and −2.5. All were low for oxides with empty d shells, and TASK averaged −0.7 in oxides and fluorides. VASP gives the levels, and our own scripts find the band edges. Any check in GPAW calls Libxc through a wrapper of our own for LAK and HLE17, and makes some of its PAW files afresh."}, "values": {"band_gap_in_LAK_in_eV": 0.26, "excess_of_the_least_direct_gap_over_the_band_gap_in_LAK_in_eV": 0.01}, "structure": {"cell": {"a": 5.651, "b": 6.948, "c": 7.138, "alpha": 63.92, "beta": 71.25, "gamma": 75.47}, "sites": [["Ti", "1a", 0, 0, 0], ["Ti", "1a", 0.0019, 0.9982, 0.5052], ["Ti", "1a", 0.4323, 0.7323, 0.3201], ["Ti", "1a", 0.4498, 0.7482, 0.8139], ["Ti", "1a", 0.5157, 0.2787, 0.6556], ["Ti", "1a", 0.5365, 0.2651, 0.1543], ["Ti", "1a", 0.8978, 0.4734, 0.6713], ["Ti", "1a", 0.9143, 0.467, 0.1715], ["O", "1a", 0.0903, 0.701, 0.4903], ["O", "1a", 0.1259, 0.8873, 0.7602], ["O", "1a", 0.176, 0.2583, 0.7915], ["O", "1a", 0.2561, 0.4642, 0.0498], ["O", "1a", 0.3323, 0.8284, 0.0657], ["O", "1a", 0.3738, 0.0242, 0.3201], ["O", "1a", 0.5115, 0.4273, 0.3369], ["O", "1a", 0.5412, 0.5962, 0.6147], ["O", "1a", 0.6303, 0.9782, 0.6531], ["O", "1a", 0.6876, 0.2038, 0.8976], ["O", "1a", 0.7431, 0.5399, 0.9384], ["O", "1a", 0.802, 0.7434, 0.1792], ["O", "1a", 0.8828, 0.1532, 0.2176], ["O", "1a", 0.9146, 0.3208, 0.4752]], "relaxed_in": "r²SCAN+U (U = 1.4 eV on Ti)", "starting_structure": "a measured one from the Crystallography Open Database"}, "notes_on_the_results": {"notes": ["Band gap in LAK, by VASP, on the structure and in the magnetic order that r²SCAN+U gave: 0.26 eV, indirect. The least direct gap is 0.27 eV. That is in the zone of the magnetic cell, which is twice as large as the crystal's primitive cell and folds its bands. It has no U, but was started by a run in r²SCAN with one, in the ground state's filling of the d orbitals, and kept that filling.", "Band gap in r²SCAN+U itself, by our DFT code in the ground state: 0.64 eV, indirect.", "Moments within atomic spheres in LAK: Ti 0.04 to 0.53 μB (r²SCAN+U has 0.03 to 0.61)."]}, "run_times": {"this_calculation": ["VASP, LAK ground state and band-edge search, including its r²SCAN+U start (44 atoms, 48 k-points, spin-polarised): 11 h on 16 vCPUs (AMD EPYC)."]}}